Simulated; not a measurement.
{"formula": "Ti5FeSb3", "space_group": "P6_3/mcm", "property": "Mössbauer parameters", "of": {"nucleus": "121Sb"}, "method": {"name": "r²SCAN", "program": "dft", "known_error": "In our tests its isomer shifts missed 16 measured ones by 0.5 mm/s on average, and its quadrupole couplings missed 83 measured ones of various elements, three of them Sb's, by 10% in the median."}, "notes": ["The parameters are for atoms at rest. Velocities are for the γ ray of 37.13 keV. The coupling is eQVzz, for the ground level's tabulated quadrupole moment Q of −543 mb (Stone, IAEA, INDC(NDS)-0833, 2021).", "The hyperfine field rests on the calculated magnetic order, leaves out its orbital and dipolar parts, and isn't given as a value. At Sb in Pd₂MnSb it was 15% too large (Phys. Rev. C 13, OSTI 7362589).", "The isomer shift is against InSb, from the density at the nucleus by a straight line that is fitted to the measured shifts of 16 sites. In our tests that line put InSb itself at +0.47 mm/s, and not at zero. How well it ranks similar crystals hasn't been tested.", "Spin–orbit coupling is left out, which can move the gradients at and beside Sb. In our tests it moved some heavy elements' by next to nothing, and Bi's in Bi₂Se₃ by over half.", "The gradients are those of the magnetic state, whose order, uneven filling of the orbitals or slight distortion can give a site a gradient or an asymmetry that the structure's symmetry forbids.", "The remaining notes are on the crystal's structure and ground state.", "r²SCAN can give a metal moments that are too large, or that the real one lacks, and can choose the wrong order."], "values": {"sites": {"Sb": {"isomer_shift_mm_per_s": 1.95, "quadrupole_coupling_mm_per_s": 3.29, "Vzz_1e21_V_per_m2": -7.51, "asymmetry": 0.44, "Vzz_axis": "at right angles to c", "contact_hyperfine_field_T": null}}}, "structure": {"cell": {"a": 8.171, "c": 5.467}, "sites": [["Ti", "4d", "1/3", "2/3", 0], ["Ti", "6g", 0.2669, 0, 0.25], ["Fe", "2b", 0, 0, 0], ["Sb", "6g", 0.6176, 0, 0.25]], "relaxed_in": "r²SCAN", "starting_structure": "a guess, made by putting other elements into another crystal's structure, and relaxing or resizing it with learned potentials"}, "ground_state": {"method": "r²SCAN", "program": "dft", "energy_above_hull_meV_per_atom": 0, "magnetic_order": "ferromagnetic"}, "notes_on_the_results": {"notes": ["At Sb the calculation gives a contact hyperfine field of +14.8 T, counted as positive along the crystal's net spin moment.", "By Löwdin's projections, Sb's valence shell holds 1.53 s and 3.82 p electrons, of which the p orbital along the axis of Vzz holds 1.32 electrons, and the two across it 1.25 each on average. These counts move charge from anions to cations, so they compare only between sites with like neighbours, and to about 0.03 electron. In our tests an imbalance of under 0.2 electron followed the gradient poorly. In a few test crystals an s electron was worth about −19 mm/s of shift, and a p electron +1."]}, "run_times": {"this_property": ["r²SCAN single point with electric field gradients, 2 runs (18 atoms, spin-polarised): 37 s (324 k-points) and 74 s (768 k-points) on 16 vCPUs (AMD EPYC).", "r²SCAN single point (18 atoms, 360 k-points, spin-polarised): 46 s on 16 vCPUs (AMD EPYC).", "Together these used 42 vCPU-minutes."]}}